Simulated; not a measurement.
{"formula": "La2Y2Ge2N", "space_group": "I4/mmm", "property": "relaxed structure and formation energy", "method": {"name": "r²SCAN", "program": "dft", "known_error": "On alloys and other crystals with few anions or none in our tests, it missed measured formation enthalpies by 0.05 eV per atom and volumes by 1.5% on average. Its competing phases and elements may have used any of our builds. Put on one zero, their energies agreed within 0.13 meV per atom in nine of ten, but about one magnetic run in fifty ended in another state."}, "notes": ["A learned potential took the relaxation's first steps, and DFT finished it. No distortion of lower symmetry was looked for, except any that an order of spins or orbitals brings, so the crystal may be unstable against one.", "In our tests the cohesive energies of 22 transition metals missed by 0.4 eV per atom on average, and a compound carries its elements' errors in proportion.", "The states at the Fermi level are averaged over about 0.1 eV.", "Our list of phases has no other structure of this formula, so none was compared."], "values": {"formation_energy_eV_per_atom": -1.225, "energy_above_hull_meV_per_atom": 2, "cohesive_energy_eV_per_atom": 5.32, "band_gap_eV": 0.0, "states_at_fermi_level_per_eV_per_atom": 0.33, "unenhanced_sommerfeld_coefficient_mJ_per_K2_per_mol_of_atoms": 0.77, "density_g_per_cm3": 5.86, "volume_Å3_per_atom": 24.9, "magnetic_order": "antiferromagnetic", "kind_of_order_is_decided_in_this_method": true, "net_moment_μB_per_formula_unit": 0.0, "dimensions_of_bonding": 3, "is_polar": false, "nearest_neighbours_Å": {"Y–N": 2.32, "La–N": 2.78, "Y–Ge": 3.14}, "neighbours": {"La": "1 N at 2.78 Å, 5 Ge (1 at 3.22 and 4 at 3.35 Å) and 4 Y at 3.62 Å", "Y": "2 N at 2.32 Å (180° apart), 4 Ge at 3.14 Å, 4 Y at 3.28 Å and 4 La at 3.62 Å", "Ge": "4 Y at 3.14 Å and 5 La (1 at 3.22 and 4 at 3.35 Å)", "N": "4 Y at 2.32 Å and 2 La at 2.78 Å [NY₄La₂ octahedron]"}, "lowest_mixture_of_other_formulas": [{"formula": "La4Ge3", "space_group": "I-43d", "share_of_atoms": 0.422, "formation_energy_eV_per_atom": -0.974, "structure_is_by_analogy": true}, {"formula": "YN", "space_group": "Fm-3m", "share_of_atoms": 0.286, "formation_energy_eV_per_atom": -1.959, "structure_is_from": "the Materials Project"}, {"formula": "Y5Ge3", "space_group": "P6_3/mcm", "share_of_atoms": 0.229, "formation_energy_eV_per_atom": -0.927, "structure_is_from": "the Materials Project"}, {"formula": "La7Ge3", "space_group": "P6_3mc", "share_of_atoms": 0.064, "formation_energy_eV_per_atom": -0.696, "structure_is_from": "Alexandria"}], "energy_above_that_mixture_meV_per_atom": 2}, "structure": {"cell": {"a": 4.635, "c": 16.23}, "sites": [["La", "4e", 0, 0, 0.1715], ["Y", "4c", 0, 0.5, 0], ["Ge", "4e", 0, 0, 0.3699], ["N", "2a", 0, 0, 0]], "relaxed_in": "r²SCAN", "before_relaxation": {"source": "a calculated one from the Alexandria database", "space_group": "I4/mmm", "cell": {"a": 4.661, "c": 16.179}, "sites": [["La", "4e", 0, 0, 0.1703], ["Y", "4c", 0, 0.5, 0], ["Ge", "4e", 0, 0, 0.3688], ["N", "2a", 0, 0, 0]]}}, "notes_on_the_results": {"notes": ["The hull is built from a list of measured and predicted phases of these elements, in the same method. Most of those were relaxed by a learned potential and then loosely by DFT, which in a few left the potential's cell as it was. Unlike the crystal, the competing phases and elements weren't searched for opposed orders of spins that no one atom holds, which could lower some of them.", "The formation energy is relative to double hcp La, hcp Y (ferromagnetic in r²SCAN, unlike the real metal; the moments lower that metal by about 40 meV per Y atom), diamond Ge and N₂ molecules.", "Each spin is spread over several atoms or lies between them. The spin density's absolute value adds up to 0.86 μB per formula unit, and the moments within atomic spheres, without their signs, to 0.22. The state that counts as parallel spins has a net moment of 0.78 μB per formula unit. DFT often gives a metal weak moments that the real one lacks, so this one's may not be real."]}, "run_times": {"relaxation_and_ground_state": ["The learned potential PET-MAD, first guess at the structure, which DFT may not use (7 atoms): 12 s on 4 vCPUs (AMD EPYC).", "r²SCAN single point, 10 runs: from 8 s (7 atoms, 243 k-points, light settings) to 48 s (14 atoms, 144 k-points, spin-polarised, light settings) on 4 vCPUs (AMD EPYC), summing to 3.6 min.", "r²SCAN single point, 2 runs (14 atoms, 144 k-points, spin-polarised, light settings): 19 s each on 16 vCPUs (AMD EPYC).", "r²SCAN relaxation (7 atoms, 243 k-points, spin-polarised, 5 steps): 13 s on 16 vCPUs (AMD EPYC).", "r²SCAN relaxation (7 atoms, 243 k-points, 5 steps): 19 s on 4 vCPUs (AMD EPYC).", "r²SCAN single point, 12 runs (spin-polarised): from 7 s (7 atoms, 128 k-points, light settings) to 2.0 min (14 atoms, 256 k-points) on 4 vCPUs (Intel Xeon), summing to 8.7 min.", "r²SCAN single point with band energies (14 atoms, 256 k-points, bands at 85 k-points, spin-polarised): 1.7 min on 4 vCPUs (Intel Xeon).", "Together these used 72 vCPU-minutes."]}}